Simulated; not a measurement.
{"formula": "MgB9N", "space_group": "R-3m", "property": "Seebeck coefficient against doping and temperature", "of": {"carriers": "holes"}, "method": {"name": "Boltzmann equation at a constant relaxation time, on r²SCAN's bands with spin–orbit coupling", "program": "The DFT code and BoltzTraP2 26.3.1", "known_error": "In our only tests with gaps over 1 eV in r²SCAN, on three oxides and TiCoSb, whose gaps reach 2.2 eV, it fell short of all 14 measured coefficients, typically by a third."}, "notes": ["BoltzTraP2 interpolated the bands from 220 k-points that symmetry leaves distinct, and misses further points near the edges by about 1 meV.", "Each mass is that of one parabolic band with as many holes and the same conductivity or Seebeck coefficient.", "The values without an axis are for grains of all orientations side by side.", "While one sign of carrier conducts, the coefficient depends on how the relaxation time changes with energy, and not on its length. The second set of values has scattering in proportion to the density of states, which in doped crystals missed measurements by more, nearly always falling short, and sometimes had the wrong sign.", "The highest power factor is sought among the dopings of 10¹⁷ to 10²¹ per cm³ that give the coefficient the carriers' own sign, and leave the Fermi level within 0.5 eV of the gap.", "Doping only moves the Fermi level in the static crystal's bands, which is crude at 10²¹ per cm³. Phonon drag and polarons are left out, and whether the crystal can be so doped or so heated isn't calculated.", "The remaining notes are on the crystal's structure and ground state.", "The gap in r²SCAN is typically 20 to 30% too narrow, by our tests."], "caution": "Some of these results are doubtful; see the notes after them.", "values": {"net_doping_per_cm3": [1e+18, 1e+19, 1e+20, 1e+21], "seebeck_coefficient_microvolt_per_K": {"300 K": [586, 389, 200, 60], "600 K": [676, 478, 282, 110], "900 K": [724, 526, 329, 143]}, "seebeck_coefficient_with_scattering_by_density_of_states_microvolt_per_K": {"300 K": [519, 323, 148, 28], "600 K": [616, 418, 226, 63], "900 K": [666, 468, 272, 93]}, "seebeck_coefficient_by_axis_microvolt_per_K": {"a": {"300 K": [609, 411, 215, 63], "600 K": [688, 490, 293, 114], "900 K": [733, 534, 337, 149]}, "c": {"300 K": [565, 369, 185, 56], "600 K": [662, 464, 270, 104], "900 K": [713, 514, 318, 135]}}, "conductivity_over_relaxation_time_1e18_per_ohm_m_s": {"300 K": [0.035, 0.35, 3.6, 34], "600 K": [0.034, 0.34, 3.4, 31], "900 K": [0.032, 0.32, 3.1, 28]}, "conductivity_over_relaxation_time_by_axis_1e18_per_ohm_m_s": {"a": {"300 K": [0.024, 0.25, 2.7, 29], "600 K": [0.028, 0.28, 2.8, 27], "900 K": [0.027, 0.27, 2.7, 25]}, "c": {"300 K": [0.056, 0.56, 5.3, 43], "600 K": [0.048, 0.48, 4.7, 40], "900 K": [0.042, 0.42, 4.1, 35]}}, "undoped_seebeck_coefficient_microvolt_per_K": {"900 K": -299}, "undoped_seebeck_coefficient_with_scattering_by_density_of_states_microvolt_per_K": {"900 K": -745}, "undoped_seebeck_coefficient_by_axis_microvolt_per_K": {"a": {"900 K": -361}, "c": {"900 K": -206}}, "undoped_conductivity_over_relaxation_time_1e18_per_ohm_m_s": {"900 K": 0.0001}, "undoped_conductivity_over_relaxation_time_by_axis_1e18_per_ohm_m_s": {"a": {"900 K": 9e-05}, "c": {"900 K": 0.00012}}, "undoped_carriers_of_each_sign_per_cm3": {"900 K": 1200000000000000.0}, "fermi_level_below_the_valence_band_top_eV": {"300 K": [-0.11, -0.04, 0.03, 0.17], "600 K": [-0.27, -0.15, -0.02, 0.16], "900 K": [-0.46, -0.28, -0.1, 0.13]}, "conductivity_mass_in_electron_masses": {"300 K": [0.81, 0.81, 0.79, 0.83], "600 K": [0.82, 0.82, 0.82, 0.9], "900 K": [0.89, 0.89, 0.9, 0.99]}, "seebeck_mass_in_electron_masses": {"300 K": [2.0, 2.1, 2.1, 2.0], "600 K": [2.1, 2.1, 2.0, 2.0], "900 K": [2.0, 2.0, 2.0, 1.9]}, "highest_power_factor_over_relaxation_time_1e10_W_per_m_K2_s": {"300 K": 16, "600 K": 41, "900 K": 59}, "doping_at_that_power_factor_per_cm3": {"300 K": 2e+20, "600 K": 5e+20, "900 K": 7e+20}, "seebeck_coefficient_at_that_power_factor_microvolt_per_K": {"300 K": 136, "600 K": 150, "900 K": 166}, "gap_of_these_bands_eV": 1.89}, "structure": {"cell": {"a": 5.478, "c": 19.987}, "sites": [["Mg", "6c", 0, 0, 0.1959], ["B", "18h", 0.1059, 0.8941, 0.5361], ["B", "18h", 0.1078, 0.8922, 0.0676], ["B", "18h", 0.1562, 0.8438, 0.6827], ["N", "6c", 0, 0, 0.3004]], "relaxed_in": "r²SCAN", "starting_structure": "a measured one from the Crystallography Open Database"}, "ground_state": {"method": "r²SCAN", "program": "dft", "energy_above_hull_meV_per_atom": 0, "magnetic_order": "none"}, "notes_on_the_results": {"notes": ["The bands have a gap of 1.89 eV, against a gap of 1.89 eV without spin–orbit coupling.", "Within 0.3 eV of their top, the valence bands have maxima at the zone-boundary point k = (0, 0, 1.5) (one valley) and at the zone-boundary point k = (0.5, 0, 0.5) (3 valleys, 0.03 eV lower). Here k is in the reciprocal axes of the conventional cell. Valleys with a barrier of under 15 meV between them count as one.", "The undoped values hang on the gap, and the coefficient above all on the assumption that electrons and holes have the same relaxation time. At 900 K they hold only for a perfect crystal, since a real one's defects can outnumber so few carriers. At 900 K the coefficient can be tens of μV/K off, since the sums count no state over 18 kT from the Fermi level. At 300 and 600 K the gap is too wide for the sums to give them."]}, "run_times": {"this_property": ["r²SCAN+SOC single point with band energies, 3 runs (22 atoms, 108 k-points): from 15 s (bands at 32 k-points) to 1.9 min (bands at 128 k-points) on 16 vCPUs, summing to 3.5 min.", "BoltzTraP2, band interpolation and Boltzmann transport (22 atoms, 7 bands, 220 irreducible k-points): 6 s on 4 vCPUs (AMD EPYC).", "BoltzTraP2, band interpolation and search for valleys (22 atoms, 7 bands, 220 irreducible k-points): 3 s on 4 vCPUs (AMD EPYC).", "Together these used 56 vCPU-minutes."]}}